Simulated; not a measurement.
{"material": "amorphous Ta₆₉Si₂₁Pb₁₀ oxide", "nominal_atomic_percent": {"O": 69.18, "Pb": 3.08, "Si": 6.47, "Ta": 21.26}, "how_its_cells_were_made": "The learned potential PET-MAD-S 1.6 cooled 6 melts of about 102 atoms (starting temperature 4000 to 4500 K) at 89 to 99 K/ps, with its pressure corrected to DFT's, to 45% of their starting temperature, and then to 300 K in a few ps. VASP, in r²SCAN+rVV10 without spin, then relaxed each glass's atoms and volume at 0 K. Springs kept the hot anions from pairing. So fast a quench leaves more disorder than a real glass has, and the composition may really crystallise or unmix.", "cell": "Number 1 of 6. One cell's values scatter about the glass's.", "atoms_in_the_cell": {"O": 72, "Pb": 3, "Si": 7, "Ta": 22}, "structure": {"method": "A learned potential's quench, last relaxed in r²SCAN+rVV10 by our DFT code.", "cubic_cell_side_angstrom": 11.412, "positions_angstrom": {"O": [[7.61, 1.77, 9.88], [1.3, 10.18, 4.38], [6.83, 7.58, 5.43], [0.22, 2.98, 6.69], [6.52, 3.43, 3.1], [1.79, 3.76, 3.42], [10.53, 5.08, 6.92], [10.66, 10.7, 2.82], [1.46, 1.01, 7.58], [10.51, 4.38, 2.87], [6.61, 8.76, 0.86], [4.57, 9.15, 10.33], [2.93, 8.09, 5.86], [2.51, 1.39, 2.14], [10.7, 6.36, 0.33], [4.08, 1.87, 6.96], [10.72, 3.54, 9.07], [10.6, 8.62, 4.76], [7.62, 7.85, 3.12], [2.07, 8.38, 3.08], [0.97, 10.01, 7.06], [10.26, 1.79, 2.4], [2.71, 1.05, 10.29], [10.78, 0.32, 5.35], [3.82, 11.15, 8.39], [0.88, 6.09, 4.76], [10.29, 10.49, 8.79], [0.2, 8.96, 1.09], [1.59, 9.95, 9.89], [8.43, 9.03, 6.63], [3.3, 10.82, 5.81], [8.07, 10.68, 10.53], [0.74, 5.5, 9.65], [4.17, 5.13, 7.97], [4.55, 5.98, 5.28], [7.01, 8.75, 9.21], [10.93, 3.53, 0.48], [9.24, 6.62, 5.16], [10.84, 8.29, 10.14], [2.32, 3.42, 8.68], [4.12, 2.51, 3.83], [3.79, 5.52, 10.66], [10.29, 1.1, 10.77], [3.26, 10.71, 0.73], [7.62, 6.26, 0.97], [7.75, 1.03, 3.13], [4.65, 8.37, 3.7], [5.83, 9.8, 6.64], [1.84, 1.51, 4.72], [8.24, 3.97, 7.51], [1.79, 5.63, 7.05], [9.41, 1.43, 7.81], [5.54, 0.11, 10.47], [9.21, 2.26, 5.11], [3.81, 10.78, 3.27], [8.58, 10.34, 4.28], [5.05, 7.53, 7.72], [2.26, 7.82, 8.58], [6.26, 0.67, 8.0], [1.78, 5.72, 1.55], [6.54, 5.02, 9.29], [11.07, 7.77, 7.44], [7.81, 6.6, 7.71], [5.76, 4.01, 0.18], [9.13, 8.41, 0.92], [8.48, 3.62, 1.32], [4.92, 2.47, 9.44], [5.85, 0.85, 5.1], [5.7, 5.78, 2.62], [11.1, 7.12, 2.78], [9.0, 5.39, 9.74], [5.16, 0.97, 1.82]], "Pb": [[3.52, 3.95, 5.8], [0.35, 0.32, 0.89], [2.32, 7.05, 11.23]], "Si": [[2.53, 2.33, 3.5], [7.95, 5.22, 8.51], [10.56, 7.99, 0.28], [3.7, 0.25, 1.95], [7.76, 7.78, 1.5], [9.98, 3.28, 1.8], [6.12, 1.32, 9.48]], "Ta": [[4.81, 4.46, 9.62], [1.14, 0.1, 5.86], [0.23, 9.2, 8.61], [3.31, 10.58, 10.2], [6.79, 8.2, 7.4], [9.51, 0.57, 3.85], [5.99, 1.68, 3.39], [9.7, 2.93, 6.78], [0.23, 8.91, 3.09], [0.69, 5.41, 2.96], [6.43, 9.73, 10.67], [5.02, 0.06, 6.63], [2.93, 1.62, 8.48], [5.62, 6.89, 4.12], [6.81, 4.58, 1.51], [9.16, 0.52, 9.54], [0.76, 4.31, 8.01], [10.9, 6.65, 5.95], [8.61, 8.53, 4.86], [3.12, 9.37, 4.41], [10.61, 4.84, 10.54], [3.26, 6.97, 7.34]]}}, "density": {"method": "The volume that VASP's r²SCAN+rVV10 gave after the learned potential's quench.", "known_error": "It was 4% from the measured density (root mean square) in 45 oxide glasses and dense films.", "g_per_cm3": 6.65}, "thermal_conductivity": {"method": "Calculated by the harmonic theory of Allen and Feldman, in r²SCAN+rVV10 without spin, by our plane-wave PAW DFT code. That relaxed the cell's atoms again at its volume, to 0.003 eV/Å, and found its force constants by perturbation theory, at 500 eV and Γ. They were interpolated to 4×4×4 wavevectors, with the long-ranged forces of the Born charges. A mode's diffusivity sums its couplings to the others by the heat flux, and we gave that sum's delta function a Gaussian's standard deviation of 1.1 meV, which is four spacings of the lower half of the modes. The modes have Bose–Einstein statistics, and the structure is frozen at every temperature. Anharmonicity, the long free paths of sound waves, any electrons' heat and a film's interfaces are left out.", "known_error": "It usually reads low, and it failed its check on films. For about 55 bulk oxide glasses at room temperature, it gave a median 0.8 of the measured value, and 0.65 to 1.1 for eight in ten. About a quarter of those were measured as diffusivities, which we multiplied by our own heat capacities. For 19 oxide and nitride films the median was 0.8 too, but that range was 0.5 to 1.6, and it predicted the changes between one laboratory's films no better than assuming none. In–Zn and In–Ga–Zn oxides read 0.45 to 0.75, and no oxide of Hf or Zr could be checked. Other temperatures are nearly unchecked, and the cold values can be much lower still, as Si₃N₄'s was at 100 K.", "at_300_k_w_per_m_k": 0.61, "along_x_y_and_z_at_300_k_w_per_m_k": [0.601, 0.647, 0.583], "by_temperature_w_per_m_k": {"100 K": 0.329, "150 K": 0.436, "200 K": 0.511, "250 K": 0.567, "300 K": 0.61, "400 K": 0.671, "500 K": 0.708, "600 K": 0.731}}, "dielectric_response": {"method": "Perturbation theory in r²SCAN+rVV10 by our DFT code, on a shifted 2×2×2 mesh, with the ions' part from the harmonic modes at Γ. One soft mode can dominate that part in a cell.", "known_error": "These weren't themselves checked against measurements. In 356 oxide cells both constants were a median 2% above those of a method in VASP, whose static constant erred by about 25% against measured oxides. That one was 1.6 to 1.8 times too high for five of nine films with much La or Zr, and only 0.4 to 0.6 of the four highest measured constants, those of Nb₂O₅, SrTa₂O₆, LaLuO₃ and a bismuth borate.", "electronic_dielectric_constant": 3.88, "static_dielectric_constant": 16.2, "mean_born_charges_e": {"O": -2.36, "Pb": 3.39, "Si": 4.01, "Ta": 5.97}}, "run_times": ["r²SCAN+rVV10 relaxation, perturbation theory with a field and Allen–Feldman sums in our DFT code (104 atoms): 682 s on 16 vCPUs (AMD EPYC)."]}